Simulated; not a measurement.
{"material": "amorphous SiO₂/largely crystalline HfO₂ with an oxide layer of 75% Al and 25% W", "family": "dipole layers between amorphous silica and largely crystalline hafnia", "design": {"dopant": "W", "codopant": "Al", "share": 75}, "added_cations_1e14_per_cm2": {"Al": 5.44, "W": 1.81}, "method": "Learned potentials made this structure. NEP89 quenched the two films, and PET-MAD relaxed them, and then, with every mass set to 25 u, melted the middle of the stack at 5000 K, held it at 3200 K for 4.5 ps, cooled it to 1400 K in 9 ps and then to 100 K, and relaxed it. r²SCAN at 500 eV (PAW, Γ point, dipole correction) then relaxed it for up to 12 steps, towards 0.12 eV/Å. Atoms tagged 0 stayed where the potentials put them, and those tagged 2 moved as one body. The undoped stacks' and crystalline oxides' values were calculated beforehand in the DFT code, with the same PAW files. A threshold shift is the vacuum step of a blank, which is the same stack with a layer of HfO₂, less this stack's.", "check_against_measurements": "This method missed its check: for six elements, differences between mean shifts were 0.32 V off, where 0.25 was allowed and predicting no change gives 0.44. That supports a large change's direction, and not its size. The other quantities are unchecked. Measured with Al alone, in other stacks: +40 mV for each 10¹⁴/cm² (Suarez-Segovia et al., IEEE Electron Device Letters), and +0.12 V for 0.56 nm of its oxide (Zheng et al., IEEE Transactions on Electron Devices, 2022). No measured shift was compared for W.", "limits": "There is no silicon channel, gate metal or fixed charge, and the layer was put at the interface by hand. The potentials have no explicit long-range electrostatics. PET-MAD's energies favour large dipoles more than r²SCAN's do, so it probably exaggerates differences between layers. The slab's free faces can set its gap. The melt's height is fixed by an assumed volume for each oxide, which the added thickness mostly repeats.", "note": "This is one small glass. Its step scatters from glass to glass by 0.6 to 1.2 V, depending on the layer, so only the mean of many is a prediction. A state's shares are as the DFT code divides it among the atoms, and another division would give other shares.", "zero_of_the_shifts": "The blank only adds HfO₂ to HfO₂, which should shift nothing, yet its vacuum step lies 0.26 ± 0.05 V from that of the stack with no layer, for an unknown cause. So the zero of these shifts is unsure by about that much, and those from the blank were mostly more negative than the measured ones.", "threshold_shift_of_all_cells_V": {"mean": 0.065, "standard_error": 0.077, "cells": 125, "mean_from_the_stack_with_no_layer": 0.329}, "r2SCAN": {"vacuum_step_hafnia_less_silica_eV": -1.761, "slab_gap_eV": 3.281, "highest_filled_state_shares": {"O": 0.95, "Si": 0.0, "Hf": 0.05, "Al": 0.0, "W": 0.0}, "lowest_empty_state_shares": {"O": 0.39, "Si": 0.01, "Hf": 0.03, "Al": 0.0, "W": 0.56}, "threshold_shift_V": 0.168, "largest_force_left_eV_per_angstrom": 1.24, "dopants": {"Al": {"effective_coordination_number": 4.0, "oxygen_bond_angstrom": 1.775, "share_of_its_oxygens_on_Si": 0.52, "share_of_its_oxygens_on_Hf": 0.52}, "W": {"effective_coordination_number": 4.73, "oxygen_bond_angstrom": 1.858, "share_of_its_oxygens_on_Si": 0.2, "share_of_its_oxygens_on_Hf": 0.6}}, "Si_O_Si_bridges": 39, "oxygens_on_one_Si": 18, "O_O_bonds": 0}, "structure_from_the_learned_potentials": {"cell_angstrom": [10.5, 10.5, 29.0], "elements": "O O O Si O Si O Si O O O Si Si O Si O Si O O Si O O O Si Si O O O Si Si O Si O Si O Si O Si O Si O O Si O Si O O O O Si O O O O O O O O O O Si O Si O Si O O O O O Si O O O O O Hf O Hf Hf Hf Hf O O O O Hf O O Hf O O Hf O O Hf O O Hf O O O Hf O O O O Hf O Hf Hf O O O Hf O Hf O Hf O Hf O O Hf O O O O O O O O O O Hf Hf O Hf O Hf O O Hf O Al O O Al O O O O Al O O W O W O Al Al O O O Al O O", "tags": "00010110010111000001011011011100011010101001101101001010110000110101000111112111221121212222221222112111212122122211121211122221211211212212211211111111111111111111111", "positions_angstrom": [[5.747, 2.725, 7.629], [1.735, 3.892, 5.66], [0.318, 4.396, 7.807], [6.345, 2.983, 9.088], [6.294, 5.914, 7.489], [3.188, 0.704, 14.9], [1.877, 4.06, 10.117], [0.259, 4.372, 6.179], [9.318, 0.576, 5.398], [3.132, 6.704, 13.712], [5.131, 6.697, 5.393], [9.628, 8.632, 11.159], [0.745, 4.875, 9.328], [9.925, 4.741, 10.32], [8.843, 1.992, 6.059], [10.344, 5.91, 5.776], [7.461, 5.685, 8.591], [9.013, 8.357, 6.038], [1.593, 8.544, 7.762], [6.821, 8.08, 10.463], [6.5, 4.325, 5.438], [5.64, 8.891, 9.722], [9.93, 9.653, 12.357], [5.953, 2.95, 6.04], [1.516, 7.99, 9.278], [6.28, 7.896, 12.002], [3.918, 0.04, 8.625], [0.337, 2.826, 12.015], [6.691, 8.014, 13.53], [4.211, 8.944, 8.978], [9.634, 3.344, 5.569], [9.035, 6.769, 6.24], [1.346, 0.962, 8.431], [9.733, 3.944, 11.721], [0.959, 0.214, 17.446], [6.416, 5.857, 5.859], [0.341, 8.723, 10.093], [2.049, 9.017, 6.28], [7.034, 1.646, 9.728], [10.226, 0.905, 8.462], [7.075, 6.587, 9.876], [4.352, 7.884, 7.732], [3.193, 3.701, 6.388], [1.226, 6.417, 9.223], [3.405, 5.147, 13.463], [0.735, 9.336, 5.422], [2.983, 8.377, 9.894], [4.31, 4.459, 14.641], [9.304, 1.963, 7.628], [4.682, 3.376, 11.569], [8.743, 6.346, 7.813], [9.842, 10.011, 7.735], [9.389, 4.77, 13.057], [4.4, 3.028, 5.475], [8.169, 8.993, 10.429], [3.531, 5.275, 6.869], [5.181, 3.529, 10.036], [4.143, 4.874, 12.047], [7.236, 1.981, 5.724], [2.794, 10.474, 6.387], [9.833, 9.723, 6.135], [7.792, 6.409, 5.285], [8.271, 1.514, 10.745], [6.499, 9.93, 16.596], [3.943, 6.858, 6.495], [9.62, 1.053, 9.995], [7.516, 4.09, 8.908], [9.39, 7.154, 11.715], [2.828, 7.73, 5.682], [3.059, 2.506, 7.51], [2.815, 0.906, 7.74], [5.506, 8.014, 14.645], [2.541, 3.44, 16.931], [7.601, 3.457, 18.353], [7.009, 2.823, 14.803], [8.581, 0.936, 18.058], [0.6, 5.546, 23.285], [6.033, 0.397, 19.543], [9.787, 0.754, 16.522], [1.347, 3.407, 15.479], [2.351, 8.211, 22.18], [7.599, 5.547, 23.285], [2.322, 7.662, 19.994], [9.47, 9.272, 16.094], [7.6, 6.799, 21.701], [5.776, 8.167, 20.053], [9.349, 8.21, 22.183], [5.641, 2.753, 19.988], [7.598, 4.075, 21.897], [5.846, 2.959, 22.187], [0.598, 9.326, 21.897], [9.348, 4.399, 23.712], [7.601, 0.295, 23.291], [7.597, 1.548, 21.709], [1.785, 1.518, 14.978], [0.599, 0.294, 23.291], [5.854, 9.648, 23.712], [2.349, 4.397, 23.714], [3.526, 8.402, 14.652], [5.202, 2.459, 17.181], [7.602, 9.328, 21.894], [3.768, 5.046, 18.763], [7.632, 7.012, 19.575], [10.265, 2.936, 16.705], [5.844, 1.591, 23.663], [6.079, 5.707, 19.555], [2.348, 6.839, 23.652], [9.607, 3.832, 18.468], [5.849, 6.842, 23.655], [4.098, 5.547, 23.283], [5.671, 4.134, 18.415], [4.096, 4.074, 21.895], [9.347, 9.646, 23.715], [9.351, 1.589, 23.663], [2.312, 9.382, 17.713], [9.38, 7.997, 20.084], [7.704, 8.447, 16.043], [2.347, 1.587, 23.665], [0.434, 6.74, 19.592], [5.847, 4.401, 23.709], [5.551, 9.476, 18.241], [4.092, 8.018, 17.912], [0.955, 4.766, 18.975], [2.347, 2.956, 22.19], [0.599, 6.798, 21.699], [4.1, 6.799, 21.699], [2.352, 9.645, 23.71], [9.101, 5.674, 19.106], [9.352, 6.84, 23.657], [9.357, 2.74, 20.063], [2.826, 2.613, 19.799], [0.599, 1.547, 21.708], [9.167, 1.127, 14.598], [4.377, 1.815, 14.817], [9.347, 2.959, 22.188], [4.189, 6.856, 19.561], [4.096, 1.548, 21.708], [5.852, 8.211, 22.18], [3.507, 10.146, 16.155], [4.101, 0.294, 23.29], [4.104, 9.327, 21.896], [0.766, 7.759, 17.901], [7.551, 1.727, 19.528], [0.599, 4.074, 21.897], [1.96, 3.305, 11.705], [7.83, 0.861, 12.213], [0.928, 5.472, 16.021], [2.456, 3.855, 18.633], [10.464, 7.281, 14.271], [7.537, 9.345, 13.986], [7.076, 7.922, 17.913], [5.884, 2.939, 12.509], [8.835, 10.413, 13.417], [2.041, 4.217, 13.476], [3.251, 10.084, 13.701], [5.414, 3.239, 15.542], [3.654, 10.47, 18.88], [0.272, 7.114, 16.041], [8.354, 3.025, 11.539], [7.396, 2.438, 13.096], [4.21, 1.404, 19.859], [3.419, 2.399, 11.729], [5.938, 4.739, 16.506], [1.917, 8.221, 15.869], [9.233, 6.48, 13.271], [9.083, 6.775, 16.542], [7.717, 6.89, 14.122]]}, "structure_after_r2SCAN": {"cell_angstrom": [10.5, 10.5, 29.0], "elements": "O O O Si O Si O Si O O O Si Si O Si O Si O O Si O O O Si Si O O O Si Si O Si O Si O Si O Si O Si O O Si O Si O O O O Si O O O O O O O O O O Si O Si O Si O O O O O Si O O O O O Hf O Hf Hf Hf Hf O O O O Hf O O Hf O O Hf O O Hf O O Hf O O O Hf O O O O Hf O Hf Hf O O O Hf O Hf O Hf O Hf O O Hf O O O O O O O O O O Hf Hf O Hf O Hf O O Hf O Al O O Al O O O O Al O O W O W O Al Al O O O Al O O", "tags": "00010110010111000001011011011100011010101001101101001010110000110101000111112111221121212222221222112111212122122211121211122221211211212212211211111111111111111111111", "positions_angstrom": [[5.747, 2.725, 7.629], [1.735, 3.892, 5.66], [0.318, 4.396, 7.807], [6.379, 2.942, 9.065], [6.294, 5.914, 7.489], [3.315, 0.489, 14.841], [1.805, 4.089, 10.129], [0.259, 4.372, 6.179], [9.318, 0.576, 5.398], [3.229, 6.567, 13.35], [5.131, 6.697, 5.393], [9.708, 8.668, 11.15], [0.704, 4.907, 9.316], [9.855, 4.79, 10.273], [8.843, 1.992, 6.059], [10.344, 5.91, 5.776], [7.461, 5.685, 8.591], [9.013, 8.357, 6.038], [1.593, 8.544, 7.762], [6.904, 8.095, 10.465], [6.5, 4.325, 5.438], [5.663, 8.869, 9.766], [10.062, 9.701, 12.314], [5.953, 2.95, 6.04], [1.549, 7.995, 9.272], [6.538, 7.893, 12.046], [3.918, 0.04, 8.625], [0.171, 2.801, 11.919], [6.941, 8.037, 13.582], [4.238, 8.944, 8.985], [9.634, 3.344, 5.569], [9.035, 6.769, 6.24], [1.346, 0.962, 8.431], [9.616, 3.972, 11.651], [1.624, -0.176, 17.599], [6.416, 5.857, 5.859], [0.394, 8.76, 10.067], [2.049, 9.017, 6.28], [7.079, 1.587, 9.677], [10.226, 0.905, 8.462], [7.116, 6.596, 9.879], [4.352, 7.884, 7.732], [3.193, 3.701, 6.388], [1.215, 6.433, 9.223], [3.485, 4.984, 13.327], [0.735, 9.336, 5.422], [3.015, 8.359, 9.9], [4.23, 4.429, 14.689], [9.304, 1.963, 7.628], [4.531, 3.063, 11.405], [8.743, 6.346, 7.813], [9.842, 10.011, 7.735], [9.299, 4.775, 12.99], [4.4, 3.028, 5.475], [8.25, 9.013, 10.4], [3.531, 5.275, 6.869], [5.132, 3.383, 9.942], [4.269, 4.592, 11.984], [7.236, 1.981, 5.724], [2.794, 10.474, 6.387], [9.833, 9.723, 6.135], [7.792, 6.409, 5.285], [8.301, 1.522, 10.718], [7.003, 9.627, 16.525], [3.943, 6.858, 6.495], [9.656, 1.071, 9.997], [7.516, 4.09, 8.908], [9.488, 7.211, 11.759], [2.828, 7.73, 5.682], [3.059, 2.506, 7.51], [2.815, 0.906, 7.74], [5.607, 7.94, 14.472], [3.376, 3.231, 16.889], [8.305, 3.134, 18.21], [6.915, 2.832, 14.575], [9.346, 0.63, 17.969], [1.374, 5.17, 23.216], [6.729, 0.115, 19.504], [10.614, 0.529, 16.404], [2.085, 3.244, 15.466], [3.124, 7.835, 22.111], [8.372, 5.171, 23.216], [3.067, 7.324, 19.922], [10.213, 8.994, 16.007], [8.374, 6.423, 21.632], [6.53, 7.813, 20.007], [10.123, 7.834, 22.114], [6.376, 2.45, 19.913], [8.371, 3.699, 21.828], [6.62, 2.584, 22.118], [1.372, 8.95, 21.828], [10.121, 4.023, 23.643], [8.374, -0.081, 23.222], [8.371, 1.173, 21.64], [1.842, 1.148, 15.175], [1.373, -0.082, 23.222], [6.627, 9.272, 23.644], [3.123, 4.021, 23.646], [3.709, 8.267, 14.242], [5.744, 2.159, 17.091], [8.375, 8.952, 21.825], [4.518, 4.67, 18.871], [8.418, 6.763, 19.502], [11.04, 2.725, 16.702], [6.618, 1.215, 23.594], [6.889, 5.448, 19.3], [3.121, 6.463, 23.584], [10.321, 3.544, 18.417], [6.622, 6.466, 23.586], [4.871, 5.171, 23.214], [6.412, 3.806, 18.379], [4.869, 3.698, 21.826], [10.121, 9.27, 23.646], [10.124, 1.213, 23.594], [2.989, 9.034, 17.622], [10.182, 7.661, 20.035], [8.394, 8.316, 16.01], [3.12, 1.211, 23.597], [1.208, 6.387, 19.526], [6.62, 4.025, 23.64], [6.252, 9.151, 18.243], [4.828, 7.688, 17.88], [1.696, 4.409, 18.936], [3.12, 2.581, 22.121], [1.372, 6.422, 21.631], [4.873, 6.424, 21.631], [3.125, 9.269, 23.641], [9.845, 5.389, 19.004], [10.125, 6.464, 23.588], [10.066, 2.43, 19.992], [3.576, 2.239, 19.746], [1.372, 1.171, 21.639], [9.541, 0.901, 14.762], [4.204, 1.86, 14.782], [10.121, 2.583, 22.12], [4.938, 6.519, 19.495], [4.87, 1.172, 21.639], [6.625, 7.835, 22.112], [3.879, 9.901, 15.932], [4.875, -0.082, 23.222], [4.877, 8.951, 21.828], [1.432, 7.374, 17.81], [8.32, 1.391, 19.411], [1.373, 3.698, 21.829], [1.816, 3.195, 11.632], [7.997, 0.91, 12.24], [1.474, 5.195, 15.932], [3.208, 3.518, 18.633], [10.883, 6.975, 14.195], [7.806, 9.343, 14.013], [7.984, 7.892, 17.959], [5.64, 2.356, 12.297], [9.029, 10.473, 13.42], [2.126, 4.018, 13.342], [3.308, 10.057, 13.506], [5.428, 3.15, 15.591], [4.378, 10.148, 18.758], [0.783, 6.849, 15.964], [8.194, 3.101, 11.437], [7.209, 2.434, 12.897], [4.973, 1.046, 19.783], [3.193, 2.191, 11.475], [6.077, 4.601, 16.472], [2.425, 7.921, 15.739], [9.452, 6.46, 13.284], [9.608, 6.506, 16.476], [8.021, 6.973, 14.265]]}, "run_times": ["melt and quench of 2 cells with the learned potential PET-MAD, 64 runs (167 atoms): 2,477 to 5,431 s each on 4 vCPUs (AMD EPYC, Intel Xeon).", "r²SCAN relaxation, 128 runs (167 atoms): 90 to 1,024 s each on 16 vCPUs (AMD EPYC, Intel Xeon).", "HSE06 single point, 4 runs (167 atoms): 403 to 511 s each on 16 vCPUs (AMD EPYC)."]}